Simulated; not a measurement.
{"series": "infrared bands: on amorphous InGaZnO₄ with 6.9 OH per nm²: first SiH₂L₂ binds at O–H and loses L as HL; and in this step H₂O replaces the grafted group's L with OH, releasing HL", "what_changes": "the ligand L", "about": "These values are gathered from the members' own records, and the series may have further members that aren't given here. A pair of members is compared in the methods that have both. The methods disagree on it if two put it in opposite orders, each by more than any stated margin, and it's otherwise too close to tell if one is within that margin. Signs are counted likewise. A percentage is null where the mean size is within the margin. Agreement between methods doesn't show that they're right.", "quantities": [{"quantity": "the harmonic wavenumber of the mean M–H stretch of MH₂, after the step, in cm⁻¹", "methods_and_checks": ["Plane-wave PAW DFT on slabs in VASP 6.6.1, with each method's force constants at its own minimum, for the atoms around the named group alone. In the quantity's name, M stands for an added group's central atom, A for one of the face's own atoms other than C, N, O or a chalcogen, and Hal for a halogen. A mean is over r²SCAN+rVV10's modes of that motion, by our code's assignment, whatever their phase or intensity, so neither it nor a highest mode need be where a member's band peaks. The other methods' modes are matched to those. Anharmonicity, which these values lack, lowers a stretch of H by about 4%, or more if it's hydrogen-bonded. Against 27 measured bands of groups on oxides and nitrides, mostly as powders or films, r²SCAN+rVV10's wavenumbers (with anharmonicity for stretches of H, and otherwise harmonic) are a median 1.5% off, or 27 cm⁻¹, with 11 too high. 25 are within 6%, and the worst is 9% off. Of 24 differences of 20 cm⁻¹ or more between like bands, 19 have the right sign, and their median error is 60%. 2 more measured bands couldn't be matched with a calculated one. 1 hadn't finished, and couldn't turn the verdict. That missed our marks, which were a median of 2.5%, nine in ten within 6%, four signs in five, and differences to 50%."], "members": [{"member": "NEt₂", "note": "Here it's the mean Si–H stretch of SiH₂ on two O.", "r²SCAN+rVV10": 2136.0, "rev-vdW-DF2": 2075.0, "PBEsol": 2052.0}, {"member": "NHtBu", "note": "Here it's the mean Si–H stretch of SiH₂ on two O.", "r²SCAN+rVV10": 2227.0, "rev-vdW-DF2": 2162.0, "PBEsol": 2159.0}], "agreement": {"margin": 10.0, "all methods": {"on_each_member's_sign": {"agree": 2, "disagree": 0}, "on_each_pair's_order": {"agree": 1, "disagree": 0}}, "rev-vdW-DF2 against r²SCAN+rVV10": {"on_each_member's_sign": {"agree": 2, "disagree": 0}, "on_each_pair's_order": {"agree": 1, "disagree": 0}, "mean_difference": -63.0, "mean_absolute_difference_as_percent_of_the_mean_size": 2.9, "mean_absolute_difference_in_changes_between_members_as_percent_of_their_mean_size": 4.4}, "PBEsol against r²SCAN+rVV10": {"on_each_member's_sign": {"agree": 2, "disagree": 0}, "on_each_pair's_order": {"agree": 1, "disagree": 0}, "mean_difference": -76.0, "mean_absolute_difference_as_percent_of_the_mean_size": 3.5, "mean_absolute_difference_in_changes_between_members_as_percent_of_their_mean_size": 17.6}}}, {"quantity": "the harmonic wavenumber of the mean scissor of MH₂, after the step, in cm⁻¹", "methods_and_checks": ["Plane-wave PAW DFT on slabs in VASP 6.6.1, with each method's force constants at its own minimum, for the atoms around the named group alone. In the quantity's name, M stands for an added group's central atom, A for one of the face's own atoms other than C, N, O or a chalcogen, and Hal for a halogen. A mean is over r²SCAN+rVV10's modes of that motion, by our code's assignment, whatever their phase or intensity, so neither it nor a highest mode need be where a member's band peaks. The other methods' modes are matched to those. Anharmonicity, which these values lack, lowers a stretch of H by about 4%, or more if it's hydrogen-bonded. Against 27 measured bands of groups on oxides and nitrides, mostly as powders or films, r²SCAN+rVV10's wavenumbers (with anharmonicity for stretches of H, and otherwise harmonic) are a median 1.5% off, or 27 cm⁻¹, with 11 too high. 25 are within 6%, and the worst is 9% off. Of 24 differences of 20 cm⁻¹ or more between like bands, 19 have the right sign, and their median error is 60%. 2 more measured bands couldn't be matched with a calculated one. 1 hadn't finished, and couldn't turn the verdict. That missed our marks, which were a median of 2.5%, nine in ten within 6%, four signs in five, and differences to 50%."], "members": [{"member": "NEt₂", "note": "Here it's the mean scissor of SiH₂ on two O.", "r²SCAN+rVV10": 1016.0, "rev-vdW-DF2": 984.0, "PBEsol": 972.0}, {"member": "NHtBu", "note": "Here it's the mean scissor of SiH₂ on two O.", "r²SCAN+rVV10": 971.0, "rev-vdW-DF2": 935.0, "PBEsol": 917.0}], "agreement": {"margin": 10.0, "all methods": {"on_each_member's_sign": {"agree": 2, "disagree": 0}, "on_each_pair's_order": {"agree": 1, "disagree": 0}}, "rev-vdW-DF2 against r²SCAN+rVV10": {"on_each_member's_sign": {"agree": 2, "disagree": 0}, "on_each_pair's_order": {"agree": 1, "disagree": 0}, "mean_difference": -34.0, "mean_absolute_difference_as_percent_of_the_mean_size": 3.4, "mean_absolute_difference_in_changes_between_members_as_percent_of_their_mean_size": 8.9}, "PBEsol against r²SCAN+rVV10": {"on_each_member's_sign": {"agree": 2, "disagree": 0}, "on_each_pair's_order": {"agree": 1, "disagree": 0}, "mean_difference": -49.0, "mean_absolute_difference_as_percent_of_the_mean_size": 4.9, "mean_absolute_difference_in_changes_between_members_as_percent_of_their_mean_size": 22.2}}}]}